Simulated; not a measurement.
{"formula": "GdPoAt", "space_group": "Pmmn", "property": "relaxed structure and formation energy", "method": {"name": "r²SCAN+rVV10", "program": "our DFT code", "known_error": "On layered crystals in our tests, it missed measured formation enthalpies by 0.08 eV per atom and volumes by 1.9% on average."}, "notes": ["DFT took every step of the relaxation. No distortion of lower symmetry was looked for, except any that an order of spins or orbitals brings, so the crystal may be unstable against one.", "The values with spin–orbit coupling rest on a further run, with no atom moved and the spins started along c. All the others leave it out. In our tests on six compounds, our DFT code and VASP differed by 0.01 eV per atom on average in the coupling's effect on the formation energy.", "The hull is built from a list of measured and predicted phases of these elements, in the same method. Most of those were relaxed by a learned potential and then loosely by DFT, which in a few left the potential's cell as it was.", "The density takes Po's mass number as 209.", "Our list of phases has no other structure of this formula, so none was compared.", "Nearly all the compounds of At and Po from which the hull is built are copies of like elements' compounds, so a missing competing phase is likelier than usual.", "Spin–orbit coupling, left out unless a result names it, is strong in At. In our r²SCAN tests it raised four astatides' formation energies by 0.2 eV per At atom, lowered KAtF₄'s by as much, and narrowed the astatides' gaps by up to 0.9 eV.", "Its gap is called direct or indirect in the zone of the magnetic cell, which is twice as large as the crystal's primitive cell and folds its bands.", "Its band edges weren't searched for again with spin–orbit coupling, so its gap with that may be too wide. Its two gaps alone don't show whether spin–orbit coupling has inverted the bands.", "Without spin–orbit coupling, the gap in r²SCAN+rVV10 of a compound of Pb, Bi or Po can be far wider than the real one, as it is in PbTe and Bi₂Te₃.", "With spin–orbit coupling a gap in r²SCAN+rVV10 is usually too narrow, unless the bands are inverted, so it needn't be nearer the real one than the gap without.", "r²SCAN+rVV10 can choose the wrong magnetic order, or give one to a crystal that really has none."], "caution": "Some of these results are doubtful; see the notes after them.", "values": {"formation_energy_eV_per_atom": -1.31, "energy_above_hull_meV_per_atom": 5, "band_gap_eV": 1.37, "gap_is_direct": false, "least_direct_gap_eV": 1.45, "density_g_per_cm3": 7.73, "volume_Å3_per_atom": 41.28, "magnetic_order": "antiferromagnetic", "kind_of_order_is_decided_in_this_method": true, "net_moment_μB_per_formula_unit": 0.0, "formation_energy_with_spin_orbit_eV_per_atom": -1.185, "band_gap_with_spin_orbit_eV": 0.71, "dimensions_of_bonding": 2, "is_polar": false, "nearest_neighbours_Å": {"Gd–At": 3.15, "Gd–Po": 3.15}, "neighbours": {"Gd": "4 Po (2 at 3.15 and 2 at 3.18 Å) and 2 At at 3.15 Å", "Po": "4 Gd (2 at 3.15 and 2 at 3.18 Å)", "At": "2 Gd at 3.15 Å (89° apart)"}, "lowest_mixture_of_other_formulas": [{"formula": "Gd2Po3", "space_group": "Fddd", "share_of_atoms": 0.556, "formation_energy_eV_per_atom": -1.317, "structure_is_by_analogy": true}, {"formula": "GdAt3", "space_group": "R-3", "share_of_atoms": 0.444, "formation_energy_eV_per_atom": -1.312, "structure_is_by_analogy": true}], "energy_above_that_mixture_meV_per_atom": 5}, "structure": {"origin_choice": 2, "cell": {"a": 4.435, "b": 6.303, "c": 8.859}, "sites": [["Gd", "2a", 0.25, 0.25, 0.1311], ["Po", "2b", 0.25, 0.75, 0.1269], ["At", "2b", 0.25, 0.75, 0.6157]], "relaxed_in": "r²SCAN+rVV10", "before_relaxation": {"source": "a guess, made by putting other elements into another crystal's structure, with its cell estimated from like compounds, by learned potentials and a fit to DFT's volumes", "space_group": "Pmmn", "origin_choice": 2, "cell": {"a": 4.47, "b": 6.376, "c": 10.22}, "sites": [["Gd", "2a", 0.25, 0.25, 0.1213], ["Po", "2b", 0.25, 0.75, 0.0946], ["At", "2b", 0.25, 0.75, 0.6685]]}}, "notes_on_the_results": {"notes": ["The crystal's relaxation moved far from the starting structure.", "The strongest bonds, judged by their lengths, form layers, and the shortest contact between those is Po–At at 4.33 Å.", "The formation energy is relative to ferromagnetic hcp Gd, simple cubic Po and solid At₂ (a calculated form, as the solid has never been made).", "Polonium and astatine have no stable isotopes, so this crystal is radioactive."]}, "run_times": {"relaxation_and_ground_state": ["Our DFT code, r²SCAN+rVV10 single point, 12 runs (spin-polarised): from 37 s (6 atoms, 36 k-points, light settings) to 2.5 min (6 atoms, 120 k-points, light settings) on 4 vCPUs (Intel Xeon), summing to 19 min.", "Our DFT code, r²SCAN+rVV10 single point, 3 runs (12 atoms, 60 k-points, spin-polarised, light settings): 34 to 65 s each on 16 vCPUs (Intel Xeon), summing to 2.7 min.", "Our DFT code, r²SCAN+rVV10 relaxation, unconverged (6 atoms, 36 k-points, spin-polarised, 31 steps): 18 min on 4 vCPUs (Intel Xeon).", "Our DFT code, r²SCAN+rVV10 relaxation (6 atoms, 36 k-points, spin-polarised, 2 steps): 96 s on 4 vCPUs (Intel Xeon).", "Our DFT code, r²SCAN+rVV10 relaxation, 2 runs (spin-polarised): 3.2 min (12 atoms, 72 k-points, 3 steps) and 4.1 min (6 atoms, 144 k-points, 12 steps) on 16 vCPUs (Intel Xeon).", "Our DFT code, r²SCAN+rVV10 single point with band energies, 3 runs (12 atoms, spin-polarised): from 44 s (16 k-points, bands at 11 k-points) to 2.2 min (72 k-points, bands at 70 k-points) on 16 vCPUs (Intel Xeon), summing to 4.5 min.", "Our DFT code, r²SCAN+rVV10+SOC single point with band energies (12 atoms, 16 k-points, bands at 11 k-points): 11 min on 16 vCPUs (Intel Xeon).", "Together these used 9.5 vCPU-hours."]}}